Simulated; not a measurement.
{"formula": "Sr2PdAl7", "space_group": "P-4m2", "property": "Bader charges", "method": {"name": "r²SCAN, with Bader's analysis of the density", "program": "our DFT code", "known_error": "In our tests on over 100 crystals, our DFT code's and VASP's mean charges of an element differed by 0.01 e in the median, and by about 0.3 e at most, in perchlorates, where our DFT code's match a calculation with all the electrons."}, "notes": ["Sites are numbered by element in the order of the structure's list, and are given only where an element's atoms differ by 0.05 e or more.", "A Bader charge is not an oxidation state: in a salt it's usually smaller, and in an alloy it also counts how the atoms share the space.", "Our own script averages the atoms' charges, and gives any maximum of the density on a bond between two like atoms of a non-metal or metalloid to those atoms.", "Electrons between the atoms, as in an electride, count as an atom's unless the density has a maximum there."], "structure": {"cell": {"a": 4.358, "c": 11.308}, "sites": [["Sr", "2g", 0, 0.5, 0.2448], ["Pd", "1a", 0, 0, 0], ["Al", "1b", 0.5, 0.5, 0], ["Al", "1c", 0.5, 0.5, 0.5], ["Al", "1d", 0, 0, 0.5], ["Al", "2g", 0, 0.5, 0.64], ["Al", "2g", 0, 0.5, 0.8762]], "relaxed_in": "r²SCAN", "starting_structure": "a calculated one from the Alexandria database"}, "values": {"mean_charges_e": {"Sr": 1.33, "Pd": -1.79, "Al": -0.12}, "charges_of_unlike_sites_e": {"Al1": 0.15, "Al2": -0.11, "Al3": -0.11, "Al4": -0.78, "Al5": 0.38}, "mean_basin_volumes_Å3": {"Sr": 19.3, "Pd": 28.9, "Al": 21.0}}, "ground_state": {"method": "r²SCAN", "program": "our DFT code", "energy_above_hull_meV_per_atom": 45, "magnetic_order": "none"}, "run_times": {"this_property": ["Our DFT code, r²SCAN single point with Bader charges (10 atoms, 384 k-points): 33 s on 4 vCPUs (Intel Xeon)."]}}